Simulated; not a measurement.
{"fragment": "Ti(N(CH3)2)3(NH2)Cp", "formula": "TiC11H25N4", "abbreviations": {"Cp": "cyclopentadienyl, C5H5"}, "face": "TiN(100)", "about": "Part of a network of reactions for the thermal atomic layer deposition of TiN on itself. The slab was cut from the crystal at rev-vdW-DF2's lattice (a = 4.230 Å), and is 6.4 Å thick, with its lowest 50% of atoms held and N and Ti outermost. In rev-vdW-DF2 it had the lowest surface energy of 6 endings with the film's own formula, of 6 low-index faces that aren't polar, each in its smallest cell. In rev-vdW-DF2's tests of this slab with Cl, CO and an adatom, a finer k-mesh than the energies' moved an energy of adsorption by up to 0.03 eV (1.4%), a wider cell (where the site was the same) by 0.010 eV (0.5%), and more held layers by 0.12 eV (6.2%), where the percentages are of those energies' mean size. Its low work function can bring the program's warning of density in the vacuum, but 7.5 Å more vacuum moved the energies of NH₃, NH₂ and Br by under 0.001 eV (0.1% of their binding). Vibrations are taken on a rigid slab, so by the reduced mass the stretch of a bond to one of its N, other than H's, can be a quarter or more too low.", "method": "Plane-wave PAW DFT. rev-vdW-DF2 made the structures and vibrations, from starts that learned potentials proposed, and r²SCAN+rVV10, optB88-vdW and RPBE are single points on those structures. optB88-vdW is close kin to rev-vdW-DF2, so their agreement shows little, and RPBE has no dispersion, so it binds large fragments too weakly. A star marks what is adsorbed. Each fragment is alone in its cell on a clean face, where a film that grows is crowded and rough. Energies are electronic, with no zero-point energy unless they say so. The slab is Ti60N60, with its lowest 60 atoms held, in a cell of 1.34 nm² by 27.5 Å, with a dipole correction. Its k-mesh is 2×2 shifted for structures and 2×2 shifted for energies, which are extrapolated from a Gaussian smearing of 0.2 eV. Each energy had a search for lower electronic states. rev-vdW-DF2's also tested for a magnet, and the other methods have spin only where it found one. Free molecules and solids were relaxed in rev-vdW-DF2 too, in cells and meshes of their own, and each method has one cutoff for them and the slab. Atoms count as bonded within 1.22 times the sum of their covalent radii plus 0.1 Å, and hollows of different stacking aren't told apart. Wavenumbers are with the slab held still, so by the reduced mass the stretch of a bond to one of its atoms is too low, by up to about half where that atom is much the lighter.", "search": "The learned potential PET-MAD relaxed 112 starts, which were made by docking it at random sites. It then tried 96 changes to the lowest. Another learned potential relaxed 144 more starts. DFT relaxed 3 of the proposed structures.", "known_errors": ["Against 9 binding energies of H, O and small molecules on Ru, Rh and Ir, derived from measurements, the mean absolute error was 0.33 eV (29% of the mean size) in rev-vdW-DF2, 0.49 (43%) in r²SCAN+rVV10, 0.33 (29%) in optB88-vdW and 0.29 (25%) in RPBE. In rev-vdW-DF2, all of them were too strong. RPBE's error is mostly that of NH₃ and two alkanes, which it binds too weakly or not at all. In rev-vdW-DF2, 7 differences between them of over 0.2 eV (0.61 on average) were 25% off, and 100% had the right sign. So rev-vdW-DF2 missed our pass mark (0.2 eV and 25%, with differences under 50% off and 85% right in sign). Trends between faces are barely tested. No measured case had a halogen, a precursor or a large ligand, or was on Mo or a compound.", "In all 26 whole reactions that were checked against tabulated enthalpies (of metal halides, carbonyls and RuO₄), all four methods put the way from the gaseous precursor to the film too far uphill, by a mean 1.6 to 1.9 eV a molecule (47% to 57% of the mean size). Their spread doesn't show this error, and how it's shared among the steps is unknown.", "A random 75 early fragments were searched again, about three times as hard and from another seed. In rev-vdW-DF2 that found a state over 0.1 eV lower (3% of a mean formation energy) in 6 of them, by at most 0.8 eV. The larger ones among them had had about 50 to 65 starts on PET-MAD, where later ones have 112."], "first_starts_that_became_something_else_on_PET-MAD": {"Ti(N(CH3)2)2(NH2)(Cp)* + N(CH3)2*": 46, "Ti(N(CH3)2)3(NH2)* + (Cp)*": 28, "Ti(N(CH3)2)3(Cp)* + NH2*": 4, "Ti(cyclo[CCHCHCHCH])(N(CH3)2)3(NH2)* + H*": 1, "others": 1}, "formation_energy_eV": {"reaction": "Ti(solid) + 11 CH4(g) + 4 NH3(g) → Ti(N(CH3)2)3(NH2)(Cp)* + 15.5 H2(g)", "rev-vdW-DF2": 7.78, "r²SCAN+rVV10": 8.47, "optB88-vdW": 7.07, "RPBE": 13.43, "range": "6.36 eV, 69% of their mean size (1.40 eV without RPBE)", "signs": "agree"}, "in_rev-vdW-DF2": {"bonded": "N to 1 Ti (×3); H to 1 Ti", "bonds_to_the_slab_Å": {"N6–Ti(s)": [2.58], "H17–Ti(s)": [2.13], "N24–Ti(s)": [2.4], "N39–Ti(s)": [2.14]}, "own_bonds_Å": {"Ti1–N6": 2.26, "C2–N6": 1.48, "N6–C7": 1.47, "Ti1–N15": 1.99, "C11–N15": 1.46, "N15–C16": 1.44, "Ti1–N24": 2.37, "C20–N24": 1.47, "N24–C25": 1.47, "Ti1–C29": 2.38, "Ti1–C31": 2.41, "C29–C31": 1.42, "Ti1–C33": 2.45, "C31–C33": 1.41, "Ti1–C35": 2.45, "C33–C35": 1.41, "Ti1–C37": 2.42, "C29–C37": 1.42, "C35–C37": 1.41, "Ti1–N39": 2.14}, "bader_charge_e": -0.77, "bader_charges_e": {"Ti1": 1.91, "C2": 0.31, "N6": -1.08, "C7": 0.32, "C11": 0.34, "N15": -1.06, "C16": 0.29, "C20": 0.32, "N24": -1.08, "C25": 0.31, "C29": -0.15, "C31": -0.13, "C33": -0.11, "C35": -0.12, "C37": -0.11, "N39": -1.18}, "work_function_eV": {"clean": 3.18, "with_it": 2.83}, "d_band_centre_of_the_bonded_atoms_when_clean_eV": 0.79, "largest_move_of_a_slab_atom_Å": 0.18, "wavenumbers_cm-1": "53 58 68 93 95 110 121 132 159 166 178 191 200 205 209 212 225 241 246 254 257 265 281 294 314 322 325 344 357 360 372 392 397 414 417 445 501 506 516 552 590 596 749 778 792 809 827 834 837 885 888 891 909 956 1007 1008 1018 1020 1029 1052 1053 1060 1066 1074 1080 1085 1100 1102 1115 1141 1145 1176 1180 1218 1255 1339 1359 1364 1375 1380 1387 1394 1397 1404 1407 1412 1424 1426 1435 1439 1443 1444 1448 1453 1455 1468 1508 1536 2772 2786 2799 2818 2835 2838 2852 2861 2864 2866 2876 2885 2904 3002 3036 3051 3062 3077 3132 3135 3151 3161 3178 3351 3422", "poses_and_their_eV_above_it_on_the_structures_mesh": [["N to 1 Ti (×3); H to 1 Ti", 0.0], ["N to 1 Ti (×2)", 0.45]], "structure_Å": "Ti1 0.00 0.00 3.40; C2 2.58 1.83 3.11; H3 2.57 2.05 4.20; H4 3.17 0.93 2.96; H5 3.11 2.67 2.62; N6 1.21 1.71 2.56; C7 0.64 3.06 2.76; H8 0.67 3.38 3.82; H9 1.26 3.82 2.22; H10 -0.38 3.15 2.39; C11 2.08 -2.04 4.67; H12 1.35 -2.20 5.46; H13 3.02 -1.66 5.13; H14 2.32 -3.03 4.24; N15 1.62 -1.13 3.63; C16 2.51 -1.28 2.51; H17 2.34 -0.46 1.80; H18 3.58 -1.20 2.81; H19 2.42 -2.28 2.04; C20 -2.40 -2.10 2.75; H21 -2.55 -2.31 3.83; H22 -2.81 -3.00 2.22; H23 -3.02 -1.24 2.46; N24 -0.98 -1.92 2.42; C25 -0.34 -3.16 2.90; H26 -0.41 -3.28 4.00; H27 0.71 -3.22 2.61; H28 -0.86 -4.05 2.46; C29 -0.77 -0.75 5.53; H30 -0.83 -1.82 5.70; C31 -1.80 0.07 5.00; H32 -2.78 -0.26 4.70; C33 -1.31 1.39 4.93; H34 -1.85 2.26 4.55; C35 0.02 1.40 5.41; H36 0.68 2.25 5.48; C37 0.35 0.08 5.80; H38 1.31 -0.22 6.21; N39 -1.47 0.87 2.12; H40 -1.61 1.85 2.38; H41 -2.36 0.43 2.37; Ti(s) 1.39 1.62 -0.01; Ti(s) 2.14 -1.30 -0.15; Ti(s) -0.78 -1.98 0.03; Ti(s) -1.49 0.90 -0.02"}, "doubts": ["Some of these results are doubtful; see the notes after them."], "notes_on_the_results": {"doubts": ["In DFT 1 of its 3 starts didn't stay whole, and the lowest of those became Ti(N(CH3)2)2(NH2)(Cp)* + N(CH3)2*, so this minimum may be a high and short-lived one, whose energy is no guide to how strongly the face binds it."]}, "run_times": ["a search for a fragment's poses with the learned potential PET-MAD (161 atoms): 3,005 s on 16 vCPUs (Intel Xeon).", "relaxations with a learned potential, and not DFT (161 atoms): 58 s on one shared H100.", "rev-vdW-DF2 relaxation of a slab, 4 runs (120 to 161 atoms): 53 to 2,535 s each on 16 vCPUs (AMD EPYC, Intel Xeon).", "rev-vdW-DF2 single point on a slab, with a search for lower electronic states, 3 runs (120 to 161 atoms): 42 to 778 s each on 16 vCPUs (AMD EPYC, Intel Xeon).", "r²SCAN+rVV10 single point on a slab, with a search for lower electronic states, 2 runs (120 to 161 atoms): 413 to 456 s each on 16 vCPUs (Intel Xeon).", "optB88-vdW single point on a slab, with a search for lower electronic states, 2 runs (120 to 161 atoms): 51 to 58 s each on 16 vCPUs (AMD EPYC).", "RPBE single point on a slab, with a search for lower electronic states, 2 runs (120 to 161 atoms): 42 to 66 s each on 16 vCPUs (AMD EPYC, Intel Xeon).", "rev-vdW-DF2 force constants of an adsorbate by finite differences in the DFT code, 7 runs (161 atoms): 1,009 to 3,281 s each on 16 vCPUs (AMD EPYC, Intel Xeon)."]}